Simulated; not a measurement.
{"formula": "CaZr(SO4)3", "space_group": "R3c", "property": "relaxed structure and formation energy", "method": {"name": "r²SCAN", "program": "dft", "known_error": "On oxides and halides in our tests, it missed measured formation enthalpies by 0.07 eV per atom and volumes by 1% on average. Its competing phases and elements may have used any of our builds. Put on one zero, their energies agreed within 0.13 meV per atom in nine of ten, but about one magnetic run in fifty ended in another state."}, "notes": ["The hull is built from a list of measured and predicted phases of these elements, in the same method. Most of those were relaxed by a learned potential and then loosely by DFT, which in a few left the potential's cell as it was.", "In our tests the cohesive energies of 22 transition metals missed by 0.4 eV per atom on average, and a compound carries its elements' errors in proportion.", "A label such as O1 counts that element's sites, in the structure's order.", "Our list of phases has no other structure of this formula, so none was compared.", "The relaxed crystal is itself among the listed phases, one from the Materials Project.", "The gap in r²SCAN is typically 20 to 30% too narrow, by our tests."], "structure": {"cell": {"a": 8.993, "c": 23.618}, "sites": [["Ca", "6a", 0, 0, -0.0044], ["Zr", "6a", 0, 0, 0.2075], ["S", "18b", 0.0682, 0.3731, 0.2728], ["O", "18b", 0.0283, 0.2073, 0.5582], ["O", "18b", 0.0747, 0.2132, 0.2585], ["O", "18b", 0.0958, 0.4373, 0.6237], ["O", "18b", 0.1906, 0.4527, 0.3218]], "relaxed_in": "r²SCAN", "before_relaxation": {"source": "a calculated one from the Materials Project", "space_group": "R3c", "cell": {"a": 9.122, "c": 23.374}, "sites": [["Ca", "6a", 0, 0, 0], ["Zr", "6a", 0, 0, 0.2114], ["S", "18b", 0.0495, 0.3741, 0.2728], ["O", "18b", 0.0174, 0.208, 0.5557], ["O", "18b", 0.0388, 0.2032, 0.2648], ["O", "18b", 0.1314, 0.453, 0.6163], ["O", "18b", 0.1618, 0.458, 0.3246]]}}, "values": {"formation_energy_eV_per_atom": -2.165, "energy_above_hull_meV_per_atom": 2, "cohesive_energy_eV_per_atom": 5.15, "band_gap_eV": 4.71, "gap_is_direct": false, "least_direct_gap_eV": 4.72, "density_g_per_cm3": 2.53, "volume_Å3_per_atom": 16.22, "magnetic_order": "none", "dimensions_of_bonding": 3, "is_polar": true, "nearest_neighbours_Å": {"S–O": 1.44, "Zr–O": 2.07, "Ca–O": 2.29}, "neighbours": {"Ca": "6 O at 2.29 Å [CaO₆ octahedron, angles 79 to 105°]", "Zr": "6 O (3 at 2.07 and 3 at 2.10 Å) [ZrO₆ octahedron]", "S": "4 O (1 at 1.44, 1 at 1.45 and 2 at 1.51 Å)", "O1 and O3": "1 S at 1.44 to 1.45 Å and 1 Ca at 2.29 Å", "O2 and O4": "1 S at 1.51 Å and 1 Zr at 2.07 to 2.10 Å (S–O–Zr 149 to 150°)"}, "lowest_mixture_of_other_formulas": [{"formula": "Zr(SO4)2", "space_group": "Pnma", "share_of_atoms": 0.647, "formation_energy_eV_per_atom": -2.044, "structure_is_from": "the Materials Project"}, {"formula": "CaSO4", "space_group": "Cmcm", "share_of_atoms": 0.353, "formation_energy_eV_per_atom": -2.392, "structure_is_from": "the Materials Project"}], "energy_above_that_mixture_meV_per_atom": 2}, "notes_on_the_results": {"notes": ["DFT reaches this structure both by itself and after a learned potential has taken the relaxation's first steps. No distortion of lower symmetry was looked for, except any that an order of spins or orbitals brings, so the crystal may be unstable against one.", "Through its 6 O, Ca shares corners with 6 S. Through its 6 O, Zr shares corners with 6 S. Through its 4 O, S shares corners with 2 Ca and 2 Zr.", "The formation energy is relative to fcc Ca, ω-Zr (lower in r²SCAN than its usual form), orthorhombic S₈ and O₂ molecules.", "No moments survive from a start with parallel spins.", "The band gap is indirect, from Γ to the zone-boundary point k = (0, 0.5, 1). The least direct gap lies at Γ. Here k is in the reciprocal axes of the conventional cell."]}, "run_times": {"relaxation_and_ground_state": ["The learned potential PET-MAD, first guess at the structure, which DFT may not use (34 atoms): 21 s on 4 vCPUs (AMD EPYC).", "r²SCAN single point, 2 runs (34 atoms, 16 k-points, spin-polarised): 25 to 36 s each on 4 vCPUs (AMD EPYC).", "r²SCAN single point (34 atoms, 108 k-points): 21 s on 16 vCPUs (AMD EPYC).", "r²SCAN relaxation, 2 runs (34 atoms, 16 k-points): 18 s (7 steps) and 20 s (9 steps) on 16 vCPUs (AMD EPYC).", "r²SCAN single point with band energies, 2 runs (34 atoms, 16 k-points): 22 s (bands at 20 k-points) and 26 s (bands at 28 k-points) on 16 vCPUs (AMD EPYC).", "Together these used 34 vCPU-minutes."]}}